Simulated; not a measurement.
{"formula": "HgInSBr", "space_group": "P3m1", "property": "orbital make-up of the electronic states", "method": {"name": "r²SCAN+rVV10, with Löwdin's projections of the states", "program": "our DFT code", "known_error": "In our tests on 61 crystals, our DFT code and VASP agreed within 0.05 eV on a centre and 1 point on a share nine times in ten, but another choice of orbitals often changes a share by 10 to 60% of itself, and typically moves a centre by 0.1 eV, or by 0.3 for an early metal's d and 0.7 for a metal's p."}, "notes": ["Our DFT code projects the states on free atoms' orbitals, made orthogonal by Löwdin's method, and our own script averages over energy, so counts and shares are approximate.", "A shell's centre is the mean energy of the middle 80% of its filled states, over all its element's atoms, and its marks are the means around their 10% and 90% points. Its count includes its share of the bonds, so a formally empty shell has one too.", "Energies are from the valence-band top, and states are counted down to −17 eV. A shell may have gaps between its marks, so its centre is a mean and needn't be a level. Weight in a distant band can pull a mark far out, and the centre too.", "The shares of the highest filled and the lowest empty state are means over any states that are degenerate with them. Those within 0.3 eV can differ, since a flatter band nearby can outweigh that state.", "The rest of the states lies in shells that aren't named, such as most elements' outer s, or in no orbital, as between the atoms. Most metals' empty p shells aren't projected on, so their neighbours' counts and shares take in part of that weight.", "These states are calculated without spin–orbit coupling, which would split Br 4p, Hg 5d and In 5p.", "The remaining notes are on the crystal's structure and ground state.", "The gap in r²SCAN+rVV10 is typically 20 to 30% too narrow, by our tests."], "structure": {"cell": {"a": 3.901, "c": 8.527}, "sites": [["Hg", "1a", 0, 0, 0], ["In", "1a", 0, 0, 0.3107], ["S", "1b", "1/3", "2/3", 0.4432], ["Br", "1c", "2/3", "1/3", 0.7998]], "relaxed_in": "r²SCAN+rVV10", "starting_structure": "a calculated one from the Alexandria database"}, "values": {"filled_shells": {"Hg 5d": {"electrons_per_atom": 9.9, "centre_eV": -6.08, "lower_mark_eV": -6.5, "upper_mark_eV": -5.3}, "In 5s": {"electrons_per_atom": 1.1, "centre_eV": -5.31, "lower_mark_eV": -10.3, "upper_mark_eV": -1.6}, "In 5p": {"electrons_per_atom": 1.7, "centre_eV": null, "lower_mark_eV": null, "upper_mark_eV": -0.8}, "S 3p": {"electrons_per_atom": 4.6, "centre_eV": -2.58, "lower_mark_eV": -5.3, "upper_mark_eV": -0.9}, "Br 4p": {"electrons_per_atom": 5.6, "centre_eV": -2.05, "lower_mark_eV": -4.7, "upper_mark_eV": -0.8}}, "shares_within_0.3_eV_of_the_valence_band_top_percent": {"Br 4p": 37, "S 3p": 37, "In 5p": 8, "In 5s": 3, "Hg 5d": 1, "the rest": 14}, "shares_within_0.3_eV_of_the_conduction_band_bottom_percent": {"In 5s": 38, "S 3p": 19, "Br 4p": 7, "In 5p": 5, "the rest": 30}, "shares_of_the_highest_filled_state_percent": {"Br 4p": 38, "S 3p": 37, "In 5p": 9, "In 5s": 1, "Hg 5d": 1, "the rest": 15}, "shares_of_the_lowest_empty_state_percent": {"In 5s": 42, "S 3p": 17, "In 5p": 5, "Br 4p": 4, "the rest": 32}}, "ground_state": {"method": "r²SCAN+rVV10", "program": "our DFT code", "energy_above_hull_meV_per_atom": 68, "magnetic_order": "none"}, "notes_on_the_results": {"notes": ["Part of In 5p lies far down, among the s bands, which pull its lower mark down to −12.4 eV, and can pull its centre too, which comes out at −4.05 eV, so neither is given as a value."]}, "run_times": {"this_property": ["Our DFT code, r²SCAN+rVV10 single point with density of states (4 atoms, 192 k-points, 1,792-point k-mesh for the density of states): 44 s on 4 vCPUs (Intel Xeon)."]}}